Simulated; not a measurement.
{"formula": "MnRu3Al4", "space_group": "I4/mmm", "property": "plasma frequency and Fermi velocity", "method": {"name": "r²SCAN", "program": "The DFT code and BoltzTraP2 26.3.1", "known_error": "In our tests on 28 metals, its plasma frequencies missed the measured ones by 13% in the median and were mostly too high, most of all in the magnets Fe and FeSn, at 1.7 and 2.6 times the measured."}, "notes": ["BoltzTraP2 interpolated the bands from 6458 irreducible k-points. The sums over the Fermi surface are at 300 K, without spin–orbit coupling, averaged over magnetic domains. The plasma frequency is Drude's, unscreened. All electrons are taken to have one mean free path λ, which isn't calculated. Correlations that make electrons heavier are left out.", "These are the figures of the magnetic order that is given, and can change much with that order.", "The remaining notes are on the crystal's structure and ground state.", "r²SCAN can give a metal moments that are too large, or that the real one lacks, and can choose the wrong order."], "structure": {"cell": {"a": 4.246, "c": 11.934}, "sites": [["Mn", "2a", 0, 0, 0], ["Ru", "2b", 0, 0, 0.5], ["Ru", "4e", 0, 0, 0.2455], ["Al", "8g", 0, 0.5, 0.1319]], "relaxed_in": "r²SCAN", "starting_structure": "a calculated one from the Alexandria database"}, "values": {"plasma_frequency_eV": 4.69, "rms_fermi_velocity_1e5_m_per_s": 6.52, "resistivity_times_mean_free_path_1e-16_ohm_m2": 15.0, "lowest_plasma_frequency_eV": 4.59, "highest_plasma_frequency_eV": 4.89, "resistivity_times_mean_free_path_along_best_axis_1e-16_ohm_m2": 13.9, "resistivity_times_mean_free_path_along_worst_axis_1e-16_ohm_m2": 15.6}, "ground_state": {"method": "r²SCAN", "program": "dft", "energy_above_hull_meV_per_atom": 0, "magnetic_order": "antiferromagnetic"}, "notes_on_the_results": {"notes": ["The plasma frequency is 4.59 eV in the ab plane and 4.89 along c, with a root mean square of 4.69. On their own k-mesh, these sums have 0.27 states per eV and atom at the Fermi level.", "The resistivity times λ is 15.6 × 10⁻¹⁶ Ω m² in the ab plane and 13.9 along c, with a harmonic mean of 15.0."]}, "run_times": {"this_property": ["r²SCAN single point with band energies, 24 runs (16 atoms, 480 k-points, spin-polarised): from 31 s (bands at 109 k-points) to 67 s (bands at 538 k-points) on 16 vCPUs (AMD EPYC), summing to 18 min.", "BoltzTraP2, band interpolation and Boltzmann transport, 4 runs (16 atoms, 14 bands): from 6 s (109 irreducible k-points) to 22 s (2,018 irreducible k-points) on 4 vCPUs, summing to 46 s.", "BoltzTraP2, band interpolation and Boltzmann transport (16 atoms, 14 bands, 6,458 irreducible k-points): 1.9 min on 32 vCPUs (Intel Xeon).", "Together these used 6.0 vCPU-hours."]}}